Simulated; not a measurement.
{"material": "amorphous Zr₁O₁.₇₁N₀.₁₉ on GaAs", "family": "amorphous insulators on silicon, germanium and other cubic channels", "design": {"channel": "GaAs", "host": "Zr", "guest": null, "share": 0.5, "nitrogen": 0.1}, "what": "one periodic stack of amorphous Zr₁O₁.₇₁N₀.₁₉ and GaAs(001), with two interfaces", "formula": "Ga48Zr44As40N10O85", "method": "A stack is periodic, with two abrupt interfaces on GaAs(001), and has no native oxide, interlayer, hydrogen or fixed charge. Both of the channel's faces end in Ga. The insulator has just enough extra anions to take the electrons of the faces' cut bonds. The insulator was melted and quenched between the faces by the learned potential PET-MAD, with every mass set to 25 u, under restraints that keep the channel whole, its back bonds free of anions, the anions apart and the film unpolarised. Then r²SCAN relaxed it for up to about eight steps at one k-point, with the channel's inner planes held, and lined up the two sides by the potentials at their atoms. The insulator's edges are medians over 6 cells of the glass alone, which PET-MAD quenched and r²SCAN relaxed. They are from PBE0 with 1/ε∞ of exact exchange, in one snapshot of PET-MAD's zero-point and 300 K vibrations. The channel's edges are HSE06's at r²SCAN's lattice, with the valence edge raised as spin–orbit coupling raises r²SCAN's. The code is our DFT code, but for the channel's lattice and spin–orbit shift and the glass's ε∞, which are VASP's.", "check_against_measurements": {"summary": "This method failed its check, against internal photoemission from one group on 12 channels and photoemission from seven groups on silicon. Between channels, a change in the insulator's conduction edge over the channel's valence edge was 0.68 eV off (root mean square), where 0.5 was allowed and predicting no change gives 0.70. A change of insulator was 0.69 eV off for electrons, against 0.64, and 0.87 for holes, against 0.92. Without silica, both were about twice as far off as predicting no change. Against internal photoemission, the conduction edges of insulators other than silica lay 0.5 eV too low on silicon, on average, and 0.5 eV too high on germanium. Barriers for holes were 0.7 eV too high on average, and Al₂O₃'s and HfO₂'s on silicon 0.9 to 2.3 eV too high. Nine of the alloy channels weren't compared, SiGe among them. The channel's gap, which the barrier for electrons subtracts, is unchecked, as are the density, the permittivity and the bonds.", "properties": {}}, "caveats": ["The potential feels no long-range field, and it sets where the ions near the interface end up, and so the interface's dipole. Melting eight pairs again in r²SCAN moved their mean barriers by up to 0.7 eV, and the standard errors leave that out.", "A stack has a gap if r²SCAN gives it over 0.3 eV at its one k-point. The others are averaged in, and the mean is unsound if they are the majority.", "By our own rule, a cell is partly crystallised if its cations' strongest Bragg peak is over half a perfect crystal's. Glassy ones have 0.15 to 0.4 of it, and some lie between.", "The hybrid's gaps of these glasses can miss those of real films by about 2 eV either way. Silica's is 9.9 eV against a measured 8.9 (Afanas'ev and Stesmans, 2000)."], "this_stack": {"electron_barrier_ev": 1.118, "hole_barrier_ev": 2.388, "r2scan_gap_at_one_k_point_ev": 1.523}, "mean_of_all_stacks": {"electron_barrier_ev": 1.154, "hole_barrier_ev": 2.352, "percent_with_a_gap": 100.0}, "partly_crystallised": false, "strongest_bragg_peak_of_the_cations": 0.305, "mean_atom_of_the_channel_faces": {"bonds_to_insulator_anions": 2.0, "bonds_to_insulator_cations": 0.062, "bonds_along_the_face": 0.0, "share_with_under_four_bonds": 0.125}, "largest_force_left_ev_angstrom": 0.113, "quench_ps": 13.8, "structure_from_learned_potential": {"lattice_angstrom": [[11.336, 0.0, 0.0], [0.0, 11.336, 0.0], [0.0, 0.0, 31.85]], "sites_fractional": [["Ga", 0.0214, 0.9749, 0.4519], ["Ga", 0.1868, 0.1987, 0.4562], ["Ga", 0.9917, 0.4924, 0.4433], ["Ga", 0.2669, 0.7544, 0.4367], ["Ga", 0.4796, 0.9836, 0.4433], ["Ga", 0.7831, 0.2605, 0.4443], ["Ga", 0.5212, 0.511, 0.4419], ["Ga", 0.7298, 0.7167, 0.4542], ["As", 0.126, 0.365, 0.4034], ["As", 0.3654, 0.1329, 0.4055], ["As", 0.125, 0.8682, 0.3972], ["As", 0.3874, 0.6231, 0.3962], ["As", 0.6342, 0.369, 0.4013], ["As", 0.8919, 0.1134, 0.4048], ["As", 0.6314, 0.8698, 0.4068], ["As", 0.8707, 0.6272, 0.4032], ["Ga", 0.9998, 0.2469, 0.3568], ["Ga", 0.2525, 0.0031, 0.3569], ["Ga", 0.9964, 0.7481, 0.3555], ["Ga", 0.2514, 0.4957, 0.3568], ["Ga", 0.4977, 0.2493, 0.3579], ["Ga", 0.755, 0.0008, 0.3593], ["Ga", 0.5055, 0.7563, 0.3553], ["Ga", 0.7496, 0.4996, 0.3563], ["As", 0.125, 0.125, 0.3114], ["As", 0.375, 0.375, 0.3114], ["As", 0.125, 0.625, 0.3114], ["As", 0.375, 0.875, 0.3114], ["As", 0.625, 0.125, 0.3114], ["As", 0.875, 0.375, 0.3114], ["As", 0.625, 0.625, 0.3114], ["As", 0.875, 0.875, 0.3114], ["Ga", 0.0, 0.0, 0.267], ["Ga", 0.25, 0.25, 0.267], ["Ga", 0.0, 0.5, 0.267], ["Ga", 0.25, 0.75, 0.267], ["Ga", 0.5, 0.0, 0.267], ["Ga", 0.75, 0.25, 0.267], ["Ga", 0.5, 0.5, 0.267], ["Ga", 0.75, 0.75, 0.267], ["As", 0.125, 0.375, 0.2225], ["As", 0.375, 0.125, 0.2225], ["As", 0.125, 0.875, 0.2225], ["As", 0.375, 0.625, 0.2225], ["As", 0.625, 0.375, 0.2225], ["As", 0.875, 0.125, 0.2225], ["As", 0.625, 0.875, 0.2225], ["As", 0.875, 0.625, 0.2225], ["Ga", 0.0, 0.25, 0.178], ["Ga", 0.25, 0.0, 0.178], ["Ga", 0.0, 0.75, 0.178], ["Ga", 0.25, 0.5, 0.178], ["Ga", 0.5, 0.25, 0.178], ["Ga", 0.75, 0.0, 0.178], ["Ga", 0.5, 0.75, 0.178], ["Ga", 0.75, 0.5, 0.178], ["As", 0.125, 0.125, 0.1335], ["As", 0.375, 0.375, 0.1335], ["As", 0.125, 0.625, 0.1335], ["As", 0.375, 0.875, 0.1335], ["As", 0.625, 0.125, 0.1335], ["As", 0.875, 0.375, 0.1335], ["As", 0.625, 0.625, 0.1335], ["As", 0.875, 0.875, 0.1335], ["Ga", 0.0039, 0.9927, 0.0858], ["Ga", 0.2553, 0.2451, 0.092], ["Ga", 0.9987, 0.5001, 0.0878], ["Ga", 0.2452, 0.7508, 0.0874], ["Ga", 0.5041, 0.9987, 0.0891], ["Ga", 0.7455, 0.2542, 0.0878], ["Ga", 0.499, 0.5055, 0.0875], ["Ga", 0.7535, 0.7483, 0.084], ["As", 0.1342, 0.3721, 0.0499], ["As", 0.3682, 0.1152, 0.048], ["As", 0.1133, 0.8513, 0.0398], ["As", 0.3725, 0.6276, 0.0397], ["As", 0.6012, 0.3663, 0.0424], ["As", 0.8826, 0.1366, 0.0429], ["As", 0.629, 0.8838, 0.0383], ["As", 0.8836, 0.6118, 0.0322], ["Ga", 0.0554, 0.2256, 0.0018], ["Ga", 0.2466, 0.9847, 0.0027], ["Ga", 0.0296, 0.6807, 0.9727], ["Ga", 0.2553, 0.4769, 0.9989], ["Ga", 0.4543, 0.2401, 0.9942], ["Ga", 0.7285, 0.0503, 0.9989], ["Ga", 0.4511, 0.8044, 0.0039], ["Ga", 0.7627, 0.447, 0.0026], ["O", 0.7827, 0.3569, 0.957], ["Zr", 0.5596, 0.1662, 0.5196], ["O", 0.8792, 0.8725, 0.7526], ["O", 0.0705, 0.4643, 0.5766], ["N", 0.5434, 0.547, 0.5669], ["O", 0.1675, 0.1597, 0.704], ["Zr", 0.3225, 0.39, 0.5165], ["Zr", 0.0388, 0.2569, 0.6714], ["N", 0.1005, 0.7033, 0.7278], ["O", 0.1026, 0.5366, 0.8484], ["O", 0.5839, 0.7217, 0.6369], ["O", 0.8315, 0.448, 0.5568], ["O", 0.775, 0.6391, 0.5931], ["O", 0.3925, 0.5209, 0.635], ["Zr", 0.5848, 0.3898, 0.8281], ["O", 0.8189, 0.0198, 0.9493], ["Zr", 0.3171, 0.1856, 0.6689], ["Zr", 0.6991, 0.9105, 0.7527], ["O", 0.0155, 0.8219, 0.9399], ["O", 0.0416, 0.3173, 0.8068], ["O", 0.5939, 0.0668, 0.9011], ["Zr", 0.7368, 0.9816, 0.8792], ["Zr", 0.3046, 0.9128, 0.517], ["O", 0.4882, 0.4115, 0.7654], ["N", 0.3716, 0.9056, 0.9689], ["O", 0.4873, 0.2395, 0.6446], ["N", 0.8555, 0.5969, 0.6694], ["O", 0.9387, 0.381, 0.8782], ["O", 0.3553, 0.3481, 0.5785], ["O", 0.6219, 0.2729, 0.5685], ["O", 0.9256, 0.238, 0.5569], ["N", 0.1357, 0.0911, 0.9746], ["O", 0.8748, 0.1329, 0.7985], ["O", 0.4002, 0.1587, 0.9456], ["Zr", 0.6599, 0.7386, 0.838], ["O", 0.8984, 0.8885, 0.6653], ["Zr", 0.765, 0.7524, 0.6459], ["O", 0.2738, 0.0433, 0.5629], ["O", 0.0494, 0.1388, 0.9019], ["O", 0.1613, 0.3071, 0.5054], ["Zr", 0.9935, 0.377, 0.5257], ["O", 0.7995, 0.1625, 0.8805], ["Zr", 0.7903, 0.2901, 0.5965], ["O", 0.8958, 0.3662, 0.47], ["Zr", 0.9248, 0.5429, 0.6105], ["O", 0.411, 0.0457, 0.799], ["O", 0.0462, 0.542, 0.4965], ["O", 0.0766, 0.387, 0.7112], ["Zr", 0.4409, 0.6718, 0.5993], ["O", 0.5838, 0.5844, 0.7147], ["O", 0.1974, 0.3431, 0.8842], ["O", 0.9175, 0.3633, 0.6357], ["O", 0.639, 0.5841, 0.4743], ["O", 0.6039, 0.3506, 0.8882], ["Zr", 0.0834, 0.1719, 0.7644], ["O", 0.9224, 0.0013, 0.5577], ["O", 0.9401, 0.8681, 0.4839], ["Zr", 0.9066, 0.4881, 0.8257], ["Zr", 0.7783, 0.2496, 0.7598], ["Zr", 0.2247, 0.3871, 0.822], ["O", 0.9831, 0.6839, 0.57], ["O", 0.1067, 0.5567, 0.6553], ["Zr", 0.1409, 0.6674, 0.7973], ["O", 0.2778, 0.5365, 0.7903], ["O", 0.0737, 0.9831, 0.754], ["Zr", 0.8782, 0.0139, 0.6207], ["Zr", 0.2262, 0.201, 0.9269], ["O", 0.5526, 0.9577, 0.6949], ["Zr", 0.4196, 0.876, 0.8098], ["Zr", 0.5134, 0.3895, 0.6058], ["Zr", 0.898, 0.8268, 0.542], ["O", 0.9387, 0.1999, 0.7216], ["N", 0.1335, 0.8754, 0.5571], ["O", 0.3192, 0.0346, 0.6438], ["Zr", 0.0946, 0.0605, 0.5531], ["N", 0.1293, 0.0646, 0.486], ["Zr", 0.4576, 0.5771, 0.7658], ["O", 0.5064, 0.8512, 0.8639], ["Zr", 0.2287, 0.4686, 0.6107], ["Zr", 0.9939, 0.001, 0.937], ["Zr", 0.9526, 0.949, 0.8072], ["Zr", 0.9131, 0.7451, 0.8822], ["Zr", 0.147, 0.6692, 0.5432], ["O", 0.7612, 0.7333, 0.5126], ["N", 0.5461, 0.7973, 0.7718], ["O", 0.6928, 0.185, 0.4839], ["O", 0.7406, 0.8038, 0.8954], ["Zr", 0.0248, 0.8647, 0.7121], ["O", 0.3657, 0.6745, 0.7189], ["O", 0.6701, 0.2936, 0.708], ["O", 0.2744, 0.7811, 0.8042], ["O", 0.7016, 0.7902, 0.7036], ["N", 0.8142, 0.6366, 0.8423], ["Zr", 0.2244, 0.6906, 0.6777], ["O", 0.4806, 0.0108, 0.5032], ["O", 0.2743, 0.5402, 0.5494], ["Zr", 0.6901, 0.2398, 0.9232], ["O", 0.2034, 0.3088, 0.6408], ["O", 0.2356, 0.6794, 0.6054], ["O", 0.7075, 0.0852, 0.736], ["O", 0.7696, 0.3779, 0.8104], ["O", 0.2807, 0.0562, 0.8915], ["O", 0.2231, 0.7481, 0.4936], ["O", 0.3317, 0.3495, 0.9738], ["O", 0.4355, 0.2607, 0.4992], ["O", 0.6223, 0.1662, 0.9785], ["O", 0.0217, 0.7842, 0.8282], ["O", 0.0733, 0.0857, 0.822], ["Zr", 0.4271, 0.212, 0.7825], ["O", 0.6056, 0.233, 0.795], ["O", 0.6817, 0.4131, 0.6326], ["Zr", 0.9906, 0.5353, 0.7144], ["O", 0.376, 0.7898, 0.6508], ["O", 0.1525, 0.5642, 0.9626], ["Zr", 0.6991, 0.5737, 0.5401], ["O", 0.3924, 0.4826, 0.4733], ["N", 0.74, 0.9074, 0.8187], ["O", 0.9619, 0.6084, 0.9211], ["O", 0.1491, 0.8495, 0.662], ["O", 0.8376, 0.4303, 0.7333], ["O", 0.5605, 0.5776, 0.8211], ["Zr", 0.96, 0.2073, 0.8534], ["Zr", 0.7096, 0.4731, 0.6936], ["Zr", 0.5162, 0.7752, 0.6967], ["O", 0.4006, 0.3303, 0.8328], ["O", 0.0324, 0.1052, 0.6222], ["O", 0.385, 0.821, 0.5643], ["O", 0.7544, 0.1384, 0.6325], ["O", 0.4361, 0.1725, 0.7188], ["O", 0.9955, 0.5594, 0.7775], ["Zr", 0.5924, 0.1355, 0.688], ["O", 0.9244, 0.9474, 0.8756], ["O", 0.2459, 0.2551, 0.7778], ["Zr", 0.4273, 0.0004, 0.9162], ["Zr", 0.2619, 0.895, 0.6116], ["Zr", 0.0712, 0.4575, 0.9126], ["O", 0.3598, 0.8793, 0.4556], ["O", 0.7879, 0.8692, 0.5959], ["O", 0.0785, 0.3218, 0.9537]]}, "structure_after_r2scan": {"lattice_angstrom": [[11.336, 0.0, 0.0], [0.0, 11.336, 0.0], [0.0, 0.0, 31.85]], "sites_fractional": [["Ga", 0.0163, 0.9839, 0.451], ["Ga", 0.1877, 0.2031, 0.457], ["Ga", 0.9906, 0.4976, 0.4428], ["Ga", 0.2614, 0.758, 0.4379], ["Ga", 0.4737, 0.9858, 0.4452], ["Ga", 0.7781, 0.268, 0.4448], ["Ga", 0.5149, 0.5194, 0.442], ["Ga", 0.7289, 0.7219, 0.455], ["As", 0.1253, 0.3675, 0.4041], ["As", 0.3627, 0.1335, 0.4057], ["As", 0.1212, 0.8712, 0.3976], ["As", 0.382, 0.6285, 0.3962], ["As", 0.6285, 0.3737, 0.4022], ["As", 0.8877, 0.1199, 0.4052], ["As", 0.628, 0.873, 0.4083], ["As", 0.8678, 0.6306, 0.4032], ["Ga", 0.0, 0.2486, 0.3568], ["Ga", 0.2516, 0.0024, 0.3569], ["Ga", 0.9958, 0.7482, 0.3555], ["Ga", 0.2505, 0.4959, 0.3569], ["Ga", 0.497, 0.2494, 0.3582], ["Ga", 0.7536, 0.0011, 0.3597], ["Ga", 0.5061, 0.7581, 0.3557], ["Ga", 0.7486, 0.4996, 0.3566], ["As", 0.125, 0.125, 0.3114], ["As", 0.375, 0.375, 0.3114], ["As", 0.125, 0.625, 0.3114], ["As", 0.375, 0.875, 0.3114], ["As", 0.625, 0.125, 0.3114], ["As", 0.875, 0.375, 0.3114], ["As", 0.625, 0.625, 0.3114], ["As", 0.875, 0.875, 0.3114], ["Ga", 0.0, 0.0, 0.267], ["Ga", 0.25, 0.25, 0.267], ["Ga", 0.0, 0.5, 0.267], ["Ga", 0.25, 0.75, 0.267], ["Ga", 0.5, 0.0, 0.267], ["Ga", 0.75, 0.25, 0.267], ["Ga", 0.5, 0.5, 0.267], ["Ga", 0.75, 0.75, 0.267], ["As", 0.125, 0.375, 0.2225], ["As", 0.375, 0.125, 0.2225], ["As", 0.125, 0.875, 0.2225], ["As", 0.375, 0.625, 0.2225], ["As", 0.625, 0.375, 0.2225], ["As", 0.875, 0.125, 0.2225], ["As", 0.625, 0.875, 0.2225], ["As", 0.875, 0.625, 0.2225], ["Ga", 0.0, 0.25, 0.178], ["Ga", 0.25, 0.0, 0.178], ["Ga", 0.0, 0.75, 0.178], ["Ga", 0.25, 0.5, 0.178], ["Ga", 0.5, 0.25, 0.178], ["Ga", 0.75, 0.0, 0.178], ["Ga", 0.5, 0.75, 0.178], ["Ga", 0.75, 0.5, 0.178], ["As", 0.125, 0.125, 0.1335], ["As", 0.375, 0.375, 0.1335], ["As", 0.125, 0.625, 0.1335], ["As", 0.375, 0.875, 0.1335], ["As", 0.625, 0.125, 0.1335], ["As", 0.875, 0.375, 0.1335], ["As", 0.625, 0.625, 0.1335], ["As", 0.875, 0.875, 0.1335], ["Ga", 0.0014, 0.9942, 0.0857], ["Ga", 0.2537, 0.2471, 0.0919], ["Ga", 0.9962, 0.5022, 0.0876], ["Ga", 0.245, 0.7507, 0.0872], ["Ga", 0.5026, 0.9996, 0.0888], ["Ga", 0.7446, 0.2553, 0.0878], ["Ga", 0.4976, 0.5071, 0.0876], ["Ga", 0.7534, 0.7481, 0.0838], ["As", 0.1317, 0.3742, 0.0502], ["As", 0.3656, 0.1165, 0.048], ["As", 0.1119, 0.8522, 0.0396], ["As", 0.3723, 0.6293, 0.0393], ["As", 0.5983, 0.3666, 0.0427], ["As", 0.8815, 0.1391, 0.0428], ["As", 0.6288, 0.8859, 0.0381], ["As", 0.8814, 0.6145, 0.032], ["Ga", 0.0519, 0.23, 0.0016], ["Ga", 0.2432, 0.9885, 0.0024], ["Ga", 0.0299, 0.6901, 0.9731], ["Ga", 0.2505, 0.4801, 0.999], ["Ga", 0.4526, 0.2426, 0.9947], ["Ga", 0.7262, 0.0544, 0.9988], ["Ga", 0.449, 0.8094, 0.0041], ["Ga", 0.7589, 0.4507, 0.0034], ["O", 0.7792, 0.3614, 0.9577], ["Zr", 0.5488, 0.1773, 0.5188], ["O", 0.8697, 0.8779, 0.7526], ["O", 0.0657, 0.4745, 0.5764], ["N", 0.5342, 0.5543, 0.567], ["O", 0.1592, 0.1659, 0.7043], ["Zr", 0.3151, 0.4039, 0.5171], ["Zr", 0.0291, 0.2599, 0.6715], ["N", 0.094, 0.711, 0.7287], ["O", 0.0981, 0.5433, 0.8487], ["O", 0.5717, 0.7291, 0.6355], ["O", 0.8247, 0.4495, 0.5564], ["O", 0.7625, 0.6383, 0.5937], ["O", 0.382, 0.5306, 0.6349], ["Zr", 0.5788, 0.3972, 0.8283], ["O", 0.8174, 0.0221, 0.9499], ["Zr", 0.3089, 0.1909, 0.6689], ["Zr", 0.6906, 0.9152, 0.7522], ["O", 0.0147, 0.8303, 0.9394], ["O", 0.0348, 0.325, 0.8075], ["O", 0.5911, 0.072, 0.9029], ["Zr", 0.731, 0.9866, 0.8794], ["Zr", 0.2808, 0.9253, 0.5157], ["O", 0.4864, 0.4225, 0.7669], ["N", 0.3696, 0.9111, 0.9692], ["O", 0.4779, 0.249, 0.6452], ["N", 0.8495, 0.6018, 0.6692], ["O", 0.9334, 0.3889, 0.8789], ["O", 0.3469, 0.356, 0.5788], ["O", 0.6128, 0.2808, 0.5684], ["O", 0.9323, 0.2423, 0.5568], ["N", 0.1327, 0.0959, 0.9745], ["O", 0.8671, 0.14, 0.7989], ["O", 0.3981, 0.1632, 0.9461], ["Zr", 0.6579, 0.7424, 0.838], ["O", 0.8863, 0.8922, 0.6661], ["Zr", 0.7538, 0.7553, 0.6452], ["O", 0.2489, 0.0496, 0.5649], ["O", 0.0438, 0.1489, 0.902], ["O", 0.1568, 0.3126, 0.5058], ["Zr", 0.9902, 0.3835, 0.5251], ["O", 0.7946, 0.1674, 0.8815], ["Zr", 0.7826, 0.2945, 0.5959], ["O", 0.893, 0.3728, 0.4698], ["Zr", 0.9127, 0.5473, 0.6098], ["O", 0.4104, 0.0526, 0.7995], ["O", 0.0454, 0.5479, 0.4963], ["O", 0.0661, 0.3893, 0.7127], ["Zr", 0.4223, 0.6794, 0.597], ["O", 0.5756, 0.5905, 0.714], ["O", 0.1954, 0.3522, 0.8848], ["O", 0.9099, 0.3661, 0.6349], ["O", 0.6349, 0.5904, 0.474], ["O", 0.5967, 0.3547, 0.8885], ["Zr", 0.0749, 0.1795, 0.7644], ["O", 0.9061, 0.0134, 0.5583], ["O", 0.9281, 0.8832, 0.4829], ["Zr", 0.9023, 0.4923, 0.8253], ["Zr", 0.7697, 0.2543, 0.7603], ["Zr", 0.2203, 0.3931, 0.8222], ["O", 0.9714, 0.6863, 0.57], ["O", 0.1073, 0.5593, 0.6581], ["Zr", 0.1367, 0.6735, 0.7978], ["O", 0.2733, 0.5421, 0.7906], ["O", 0.0635, 0.9905, 0.7538], ["Zr", 0.8647, 0.0165, 0.6218], ["Zr", 0.2256, 0.21, 0.9277], ["O", 0.5438, 0.9634, 0.6959], ["Zr", 0.415, 0.8825, 0.8106], ["Zr", 0.5052, 0.3975, 0.6058], ["Zr", 0.8982, 0.8385, 0.5415], ["O", 0.9288, 0.2055, 0.7217], ["N", 0.1067, 0.8836, 0.5566], ["O", 0.3117, 0.0399, 0.6439], ["Zr", 0.0744, 0.0761, 0.553], ["N", 0.1292, 0.0667, 0.4865], ["Zr", 0.4537, 0.5885, 0.7665], ["O", 0.4977, 0.8634, 0.8655], ["Zr", 0.219, 0.473, 0.6125], ["Zr", 0.9914, 0.0085, 0.9362], ["Zr", 0.9449, 0.9555, 0.8071], ["Zr", 0.9105, 0.7525, 0.8823], ["Zr", 0.136, 0.6735, 0.5442], ["O", 0.7614, 0.736, 0.5132], ["N", 0.5428, 0.7981, 0.774], ["O", 0.6858, 0.1952, 0.4845], ["O", 0.7359, 0.8083, 0.8949], ["Zr", 0.0146, 0.8705, 0.7124], ["O", 0.3598, 0.6855, 0.7193], ["O", 0.6626, 0.2996, 0.7081], ["O", 0.2721, 0.7845, 0.8053], ["O", 0.6916, 0.7952, 0.7029], ["N", 0.8113, 0.6429, 0.8422], ["Zr", 0.2176, 0.6995, 0.6781], ["O", 0.467, 0.0232, 0.5042], ["O", 0.2744, 0.5552, 0.5521], ["Zr", 0.6845, 0.2452, 0.9236], ["O", 0.1927, 0.3137, 0.641], ["O", 0.2188, 0.6919, 0.6063], ["O", 0.6985, 0.0911, 0.7358], ["O", 0.7645, 0.3827, 0.8113], ["O", 0.2758, 0.0646, 0.8925], ["O", 0.2073, 0.7576, 0.4942], ["O", 0.3257, 0.3514, 0.9743], ["O", 0.4258, 0.2742, 0.4985], ["O", 0.621, 0.1706, 0.9796], ["O", 0.0174, 0.7911, 0.8284], ["O", 0.0646, 0.0923, 0.8221], ["Zr", 0.421, 0.2178, 0.7823], ["O", 0.5992, 0.2399, 0.795], ["O", 0.6767, 0.4157, 0.6322], ["Zr", 0.9851, 0.5401, 0.7146], ["O", 0.3645, 0.798, 0.6498], ["O", 0.1486, 0.5698, 0.9634], ["Zr", 0.691, 0.5782, 0.5396], ["O", 0.3869, 0.498, 0.4749], ["N", 0.7357, 0.9135, 0.8186], ["O", 0.9588, 0.6172, 0.9219], ["O", 0.1381, 0.8583, 0.663], ["O", 0.8289, 0.4387, 0.734], ["O", 0.5554, 0.5849, 0.8227], ["Zr", 0.9533, 0.2147, 0.8538], ["Zr", 0.7013, 0.4777, 0.6939], ["Zr", 0.5068, 0.7819, 0.6944], ["O", 0.3951, 0.3357, 0.8327], ["O", 0.0169, 0.1095, 0.6249], ["O", 0.3636, 0.8321, 0.5638], ["O", 0.7421, 0.144, 0.6324], ["O", 0.4291, 0.1788, 0.7188], ["O", 0.9921, 0.5646, 0.7776], ["Zr", 0.5855, 0.142, 0.6874], ["O", 0.9193, 0.9534, 0.8755], ["O", 0.2388, 0.2591, 0.7788], ["Zr", 0.4226, 0.0045, 0.9157], ["Zr", 0.2446, 0.9042, 0.6114], ["Zr", 0.0668, 0.4644, 0.913], ["O", 0.3541, 0.8815, 0.4576], ["O", 0.782, 0.8702, 0.5955], ["O", 0.0761, 0.3293, 0.9543]]}, "definitions": "The barrier for holes is the channel's valence edge less the insulator's, and that for electrons is the insulator's conduction edge less the channel's. By our own rule, the glass's valence edge passes over one filled level for every 20 anions, which in oxides usually puts it 0.2 to 0.7 eV under the highest, and with nitrogen can put it further. Its conduction edge passes over up to as many empty levels that are spread over fewer than ten atoms.", "run_times": ["r²SCAN and HSE06 on the channel's crystal in our DFT code (8 atoms): 46 s on 16 vCPUs (Intel Xeon).", "melt, quench and vibrations of the glass with PET-MAD, 6 runs (99 atoms): 1,173 to 2,043 s each on 4 vCPUs (AMD EPYC, Intel Xeon).", "r²SCAN relaxation of the glass in our DFT code, 6 runs (99 atoms): 108 to 392 s each on 16 vCPUs (AMD EPYC).", "levels of the glass in our DFT code, once with HSE06 and twice with dielectric-dependent PBE0, 6 runs (99 atoms): 217 to 528 s each on 16 vCPUs (AMD EPYC, Intel Xeon).", "melt and quench of the insulator on the channel with PET-MAD, 10 runs (227 atoms): 546 to 1,511 s each on 16 vCPUs (AMD EPYC, Intel Xeon).", "r²SCAN relaxation of the stack in our DFT code, 10 runs (227 atoms): 198 to 579 s each on 16 vCPUs (AMD EPYC, Intel Xeon)."]}